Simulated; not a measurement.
{"formula": "Y4Ir7Ge6", "space_group": "Im-3m", "property": "relaxed structure and formation energy", "method": {"name": "r²SCAN", "program": "our DFT code", "known_error": "On alloys and other crystals with few anions or none in our tests, it missed measured formation enthalpies by 0.05 eV per atom and volumes by 1.5% on average. Its competing phases and elements may have used one too. Put on one zero, their energies agreed within 0.13 meV per atom in nine of ten, but about one magnetic run in fifty ended in another state."}, "notes": ["A learned potential took the relaxation's first steps, and DFT finished it. No distortion of lower symmetry was looked for, except any that an order of spins or orbitals brings, so the crystal may be unstable against one.", "The values with spin–orbit coupling rest on a further run, with no atom moved. All the others leave it out. In our tests on six compounds, our DFT code and VASP differed by 0.01 eV per atom on average in the coupling's effect on the formation energy.", "The hull is built from a list of measured and predicted phases of these elements, in the same method. Most of those were relaxed by a learned potential and then loosely by DFT, which in a few left the potential's cell as it was.", "In our tests the cohesive energies of 22 transition metals missed by 0.4 eV per atom on average, and a compound carries its elements' errors in proportion.", "The states at the Fermi level are averaged over about 0.1 eV.", "A label such as Ir1 counts that element's sites, in the structure's order.", "The formation energy is relative to hcp Y (ferromagnetic in r²SCAN, unlike the real metal; the moments lower it by about 40 meV per atom), fcc Ir and diamond Ge.", "Our list of phases has no other structure of this formula, so none was compared."], "structure": {"cell": {"a": 8.36}, "sites": [["Y", "8c", 0.25, 0.25, 0.25], ["Ir", "2a", 0, 0, 0], ["Ir", "12d", 0.25, 0, 0.5], ["Ge", "12e", 0.32, 0, 0]], "relaxed_in": "r²SCAN", "before_relaxation": {"source": "a calculated one from the Open Quantum Materials Database", "space_group": "Im-3m", "cell": {"a": 8.408}, "sites": [["Y", "8c", 0.25, 0.25, 0.25], ["Ir", "2a", 0, 0, 0], ["Ir", "12d", 0.25, 0, 0.5], ["Ge", "12e", 0.3181, 0, 0]]}}, "values": {"formation_energy_eV_per_atom": -0.942, "energy_above_hull_meV_per_atom": 0, "cohesive_energy_eV_per_atom": 6.21, "band_gap_eV": 0.0, "states_at_fermi_level_per_eV_per_atom": 0.3, "unenhanced_sommerfeld_coefficient_mJ_per_K2_per_mol_of_atoms": 0.72, "density_g_per_cm3": 12.15, "volume_Å3_per_atom": 17.18, "magnetic_order": "none", "formation_energy_with_spin_orbit_eV_per_atom": -0.924, "band_gap_with_spin_orbit_eV": 0.0, "states_at_fermi_level_with_spin_orbit_per_eV_per_atom": 0.33, "dimensions_of_bonding": 3, "is_polar": false, "nearest_neighbours_Å": {"Ir–Ge": 2.58, "Y–Ir": 2.96}, "neighbours": {"Y": "6 Ir at 2.96 Å and 6 Ge at 3.01 Å [distorted cuboctahedron]", "Ir1": "6 Ge at 2.68 Å [octahedron]", "Ir2": "4 Ge at 2.58 Å, 4 Ir at 2.96 Å and 4 Y at 2.96 Å", "Ge": "5 Ir (4 at 2.58 and 1 at 2.68 Å), 1 Ge at 3.01 Å and 4 Y at 3.01 Å"}, "lowest_mixture_of_other_formulas": [{"formula": "YIr2Ge2", "space_group": "P4/nmm", "share_of_atoms": 0.735, "formation_energy_eV_per_atom": -0.835, "structure_is_by_analogy": true}, {"formula": "YIrGe", "space_group": "Pnma", "share_of_atoms": 0.176, "formation_energy_eV_per_atom": -1.017, "structure_is_from": "the Materials Project"}, {"formula": "YIr2", "space_group": "Fd-3m", "share_of_atoms": 0.088, "formation_energy_eV_per_atom": -0.872, "structure_is_from": "the Materials Project"}], "energy_above_that_mixture_meV_per_atom": -71}, "notes_on_the_results": {"notes": ["The relaxed crystal is itself among the listed phases, one built by analogy with a form of Tb₄Ir₇Ge₆.", "No lower state came from starting with parallel spins."]}, "run_times": {"relaxation_and_ground_state": ["Our DFT code, r²SCAN single point, 5 runs (17 atoms): from 6 s (5×5×5 k-mesh, light settings) to 11 s (5×5×5 k-mesh, spin-polarised, light settings) on 4 vCPUs (AMD EPYC), summing to 45 s.", "Our DFT code, r²SCAN relaxation (17 atoms, 5×5×5 k-mesh, 5 steps): 9 s on 16 vCPUs (AMD EPYC).", "Our DFT code, r²SCAN single point with band energies (17 atoms, 6×6×6 k-mesh, bands at 47 k-points): 9 s on 16 vCPUs (AMD EPYC).", "Our DFT code, r²SCAN single point with density of states (17 atoms, 4×4×4 k-mesh, 8×8×8 k-mesh for the density of states): 18 s on 4 vCPUs (AMD EPYC).", "Our DFT code, r²SCAN+SOC single point with density of states (17 atoms, 4×4×4 k-mesh, 8×8×8 k-mesh for the density of states): 19 s on 16 vCPUs (AMD EPYC).", "Together these used 14 vCPU-minutes."]}}